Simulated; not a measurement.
{"formula": "Sr2Ag4GaSn3", "space_group": "P-4m2", "property": "relaxed structure and formation energy", "method": {"name": "r²SCAN", "program": "dft", "known_error": "On alloys and other crystals with few anions or none in our tests, it missed measured formation enthalpies by 0.05 eV per atom and volumes by 1.5% on average. Its competing phases and elements may have used any of our builds. Put on one zero, their energies agreed within 0.13 meV per atom in nine of ten, but about one magnetic run in fifty ended in another state."}, "notes": ["A learned potential took the relaxation's first steps, and DFT finished it. No distortion of lower symmetry was looked for, except any that an order of spins or orbitals brings, so the crystal may be unstable against one.", "The values with spin–orbit coupling rest on a further run, with no atom moved. All the others leave it out.", "The hull is built from a list of measured and predicted phases of these elements, in the same method. Most of those were relaxed by a learned potential and then loosely by DFT, which in a few left the potential's cell as it was.", "In our tests the cohesive energies of 22 transition metals missed by 0.4 eV per atom on average, and a compound carries its elements' errors in proportion.", "The states at the Fermi level are averaged over about 0.1 eV.", "A label such as Ag1 counts that element's sites, in the structure's order.", "The formation energy is relative to fcc Sr (ferromagnetic in r²SCAN, unlike the real metal; the moments lower that metal by about 8 meV per Sr atom), fcc Ag, α-Ga and grey Sn.", "Our list of phases has no other structure of this formula, so none was compared.", "r²SCAN puts grey tin, the reference for Sn, about 0.1 eV per atom too far below white tin, the metal (against the real difference in Mehl et al., arXiv:2010.07168). So a metal's formation energy can be about 0.1 eV too high for each Sn atom, as our fit to measured intermetallics also finds, with a wide scatter. That changes its energy above the hull only where elemental Sn is a competing phase."], "values": {"formation_energy_eV_per_atom": -0.344, "energy_above_hull_meV_per_atom": 40, "cohesive_energy_eV_per_atom": 3.11, "band_gap_eV": 0.0, "states_at_fermi_level_per_eV_per_atom": 0.43, "unenhanced_sommerfeld_coefficient_mJ_per_K2_per_mol_of_atoms": 1.0, "density_g_per_cm3": 6.98, "volume_Å3_per_atom": 24.55, "magnetic_order": "none", "formation_energy_with_spin_orbit_eV_per_atom": -0.346, "band_gap_with_spin_orbit_eV": 0.0, "states_at_fermi_level_with_spin_orbit_per_eV_per_atom": 0.42, "dimensions_of_bonding": 3, "is_polar": false, "nearest_neighbours_Å": {"Ag–Sn": 2.72, "Ag–Ga": 2.76, "Sr–Sn": 3.51}, "neighbours": {"Sr": "6 Sn (4 at 3.51 and 2 at 3.72 Å), 8 Ag (4 at 3.53 and 4 at 3.71 Å) and 2 Ga at 3.72 Å", "Ag1 and Ag2": "4 Sn at 2.78 Å, 4 Ag at 3.24 Å and 4 Sr at 3.71 Å", "Ag3": "3 Sn (1 at 2.72 and 2 at 2.76 Å), 2 Ga at 2.76 Å and 4 Sr at 3.53 Å", "Ga": "4 Ag at 2.76 Å, 4 Sn at 3.24 Å and 4 Sr at 3.72 Å [distorted cuboctahedron]", "Sn1": "4 Ag at 2.76 Å, 4 Ga at 3.24 Å and 4 Sr at 3.72 Å [distorted cuboctahedron]", "Sn2": "5 Ag (1 at 2.72 and 4 at 2.78 Å) and 4 Sr at 3.51 Å"}, "lowest_mixture_of_other_formulas": [{"formula": "SrAg2Sn2", "space_group": "I4/mmm", "share_of_atoms": 0.625, "formation_energy_eV_per_atom": -0.381, "structure_is_from": "the Materials Project"}, {"formula": "SrAgSn", "space_group": "Imm2", "share_of_atoms": 0.15, "formation_energy_eV_per_atom": -0.578, "structure_is_by_analogy": true}, {"formula": "SrGa4", "space_group": "I4/mmm", "share_of_atoms": 0.125, "formation_energy_eV_per_atom": -0.479, "structure_is_from": "the Materials Project"}, {"formula": "Ag", "share_of_atoms": 0.1}], "energy_above_that_mixture_meV_per_atom": 40}, "structure": {"cell": {"a": 4.585, "c": 11.677}, "sites": [["Sr", "2g", 0, 0.5, 0.2496], ["Ag", "1a", 0, 0, 0], ["Ag", "1b", 0.5, 0.5, 0], ["Ag", "2g", 0, 0.5, 0.6316], ["Ga", "1c", 0.5, 0.5, 0.5], ["Sn", "1d", 0, 0, 0.5], ["Sn", "2g", 0, 0.5, 0.8647]], "relaxed_in": "r²SCAN", "before_relaxation": {"source": "a calculated one from the Alexandria database", "space_group": "P-4m2", "cell": {"a": 4.645, "c": 11.704}, "sites": [["Sr", "2g", 0, 0.5, 0.2488], ["Ag", "1a", 0, 0, 0], ["Ag", "1b", 0.5, 0.5, 0], ["Ag", "2g", 0, 0.5, 0.6314], ["Ga", "1c", 0.5, 0.5, 0.5], ["Sn", "1d", 0, 0, 0.5], ["Sn", "2g", 0, 0.5, 0.8647]]}}, "notes_on_the_results": {"notes": ["No lower state came from starting with parallel spins."]}, "run_times": {"relaxation_and_ground_state": ["The learned potential PET-MAD, first guess at the structure, which DFT may not use (10 atoms): 11 s on 4 vCPUs (AMD EPYC).", "r²SCAN single point, 5 runs (10 atoms): from 13 s (128 k-points, light settings) to 34 s (384 k-points) on 4 vCPUs (AMD EPYC), summing to 1.8 min.", "r²SCAN relaxation (10 atoms, 144 k-points, 5 steps): 35 s on 4 vCPUs (AMD EPYC).", "r²SCAN relaxation (10 atoms, 384 k-points, 6 steps): 24 s on 16 vCPUs (AMD EPYC).", "r²SCAN single point with band energies (10 atoms, 196 k-points, bands at 101 k-points): 20 s on 16 vCPUs (AMD EPYC).", "r²SCAN single point with density of states (10 atoms, 147 k-points, 1,176-point k-mesh for the density of states): 17 s on 16 vCPUs (AMD EPYC).", "r²SCAN+SOC single point with density of states (10 atoms, 147 k-points, 1,176-point k-mesh for the density of states): 57 s on 16 vCPUs (AMD EPYC).", "Together these used 42 vCPU-minutes."]}}